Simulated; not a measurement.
{"formula": "SrBi2O6", "space_group": "P-31m", "property": "pair of antisites", "of": {"defect": "Bi and Sr on each other's sites", "charge": 0}, "method": {"name": "r²SCAN supercell, relaxed in a fixed cell", "program": "dft", "known_error": "It wasn't checked against measurement; in seven tests a larger cell changed it by up to 0.34 eV, and may change it by more where the two atoms aren't neighbours or leave their sites."}, "notes": ["Two nearby atoms of unlike elements, from among Bi and Sr, were exchanged in a supercell of 72 atoms that repeats every 10.7 Å, and all atoms were relaxed in the fixed cell.", "Only the neutral defect was calculated, though in a crystal with a gap a charged one may cost less.", "The values leave out spin–orbit coupling.", "The remaining notes are on the crystal's structure and ground state.", "The gap in r²SCAN is typically 20 to 30% too narrow, by our tests."], "caution": "The crystal's structure or ground state is in some doubt; see the notes after the results.", "structure": {"cell": {"a": 5.571, "c": 5.369}, "sites": [["Sr", "1a", 0, 0, 0], ["Bi", "2d", "1/3", "2/3", 0.5], ["O", "6k", 0.3706, 0, 0.2831]], "relaxed_in": "r²SCAN", "starting_structure": "a measured one from the Crystallography Open Database"}, "values": {"energy_to_exchange_two_nearby_atoms_eV": 4.96}, "ground_state": {"method": "r²SCAN", "program": "dft", "energy_above_hull_meV_per_atom": 21, "magnetic_order": "none"}, "notes_on_the_results": {"notes": ["The pair is Bi–Sr (4.19 Å), whose exchange takes 4.96 eV.", "The mean distance to the atoms that were nearest to each site goes from 2.11 to 2.43 Å with Sr on Bi's site (6 O) and from 2.56 to 2.47 Å with Bi on Sr's site (6 O, which end at 2.09 to 2.75 Å). The distances that shorten by 0.4 Å or more, to under 3.6 Å, are 1 Bi–O from 2.56 to 2.09 Å, 1 O–Sr from 3.82 to 3.39 Å, 1 Bi–O from 4.00 to 3.53 Å, 1 O–O from 3.05 to 2.46 Å and 2 O–O from 3.67 to 3.16 Å. One O atom moves by 0.7 Å.", "It has a moment of 2.00 μB. The crystal's gap in r²SCAN is 1.77 eV, and the swap leaves 5.0 electrons in it, about 0.3 eV above the valence band, and 1.0 empty states in it, about 1.4 eV above the valence band. Further empty levels lie down to about 0.3 eV under the conduction band, and further filled levels lie up to about 0.2 eV above the valence band.", "A learned potential (PET-OMat) gave DFT its first guess, and found no other low minimum by pushing the atoms around this pair, leaving aside any in which it goes back.", "The remaining notes are on the crystal's structure and ground state.", "Learned potentials relaxed some other structures of this formula and put them higher, and DFT didn't calculate them, so one may still be lower."]}, "run_times": {"this_property": ["The learned potential PET-OMat, relaxations of a supercell with an antisite pair (72 atoms, 1 defect position): 68 s on 16 vCPUs (Intel Xeon).", "r²SCAN relaxation in a fixed cell, 3 runs (72 atoms, 2×2×2 k-mesh): from 35 s (5 steps) to 4.1 min (spin-polarised, 16 steps) on 16 vCPUs (AMD EPYC), summing to 5.9 min.", "r²SCAN single point, 4 runs (72 atoms, spin-polarised): from 52 s (2×2×2 k-mesh) to 2.5 min (3×3×3 k-mesh) on 16 vCPUs (AMD EPYC), summing to 5.4 min.", "r²SCAN single point (9 atoms, 6×6×6 k-mesh): 7 s on 4 vCPUs (AMD EPYC).", "Together these used 3.3 vCPU-hours.", "Its runs, timed or not, include those on the perfect crystal."]}}